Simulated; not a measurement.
{"formula": "Zn3SnF8", "space_group": "Cm", "property": "band gap under pressure", "method": {"name": "r²SCAN, from cells of slightly less and more volume with the shape and atoms relaxed, at 0 K", "program": "dft", "known_error": "In our tests of r²SCAN on nine mostly stiff crystals without moments, the gap's dE/d ln V was on average 1.0 eV from the measured one and its dE/dP 7 meV per GPa, though a soft crystal's error per GPa can be many times that."}, "notes": ["The slopes leave out spin–orbit coupling, which can change them.", "The remaining notes are on the crystal's structure and ground state.", "The gap of a halide in r²SCAN is typically 25 to 35% too narrow, by our tests."], "caution": "Some of these results are doubtful; see the notes after them.", "structure": {"cell": {"a": 12.003, "b": 4.067, "c": 8.675, "beta": 118.45}, "sites": [["Zn", "2a", 0, 0, 0], ["Zn", "2a", 0.097, 0, 0.4686], ["Zn", "2a", 0.2735, 0, 0.9346], ["Sn", "2a", 0.3618, 0, 0.442], ["F", "2a", 0.0882, 0, 0.8658], ["F", "2a", 0.1112, 0, 0.2589], ["F", "2a", 0.2381, 0, 0.6892], ["F", "2a", 0.31, 0, 0.1824], ["F", "2a", 0.4692, 0, 0.9982], ["F", "2a", 0.5572, 0, 0.4784], ["F", "2a", 0.8195, 0, 0.9515], ["F", "2a", 0.9141, 0, 0.4002]], "relaxed_in": "r²SCAN", "starting_structure": "a calculated one from the Alexandria database"}, "values": {"gap_slope_with_pressure_meV_per_GPa": -5.6, "gap_slope_with_log_volume_eV": 0.13, "least_direct_gap_slope_with_log_volume_eV": 0.0, "hydrostatic_bulk_modulus_GPa": 23.6}, "ground_state": {"method": "r²SCAN", "program": "dft", "energy_above_hull_meV_per_atom": 102, "band_gap_eV": 4.14, "band_gap_with_spin_orbit_eV": 4.12, "magnetic_order": "none"}, "notes_on_the_results": {"notes": ["With 2% less and more volume (steps of 0.02 in ln V), and the shape and atoms relaxed, the pressure changes by +0.47 and −0.48 GPa, which is a bulk modulus of 23.6 GPa. Each 1% of volume changes a by 0.10%, b by 0.20% and c by 0.38%, and the angles too.", "The r²SCAN gap changes by −3 meV when squeezed and by +2 meV when stretched, so dE/d ln V is 0.13 eV and dE/dP is −5.6 meV per GPa.", "The least direct gap changes by +1 meV when squeezed and by +1 meV when stretched, so its dE/d ln V is 0.00 eV and its dE/dP is 0.0 meV per GPa. The two sides differ, so that slope is rough.", "In this method a strain lowers the structure's energy, so it is mechanically unstable, and these results are for it with its symmetry kept.", "A slope of under 1 eV in the volume is within the method's error, so even its sign is unsure."]}, "run_times": {"this_property": ["r²SCAN relaxation in a fixed cell, 9 runs (12 atoms, 216 k-points): from 9 s (3 steps) to 41 s (5 steps) on 16 vCPUs, summing to 3.1 min.", "r²SCAN single point with band energies, 3 runs (12 atoms): from 23 s (60 k-points, bands at 63 k-points) to 24 s (54 k-points, bands at 64 k-points) on 4 vCPUs (Intel Xeon), summing to 71 s.", "Together these used 54 vCPU-minutes."]}}